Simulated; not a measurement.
{"fragment": "CH3O", "formula": "CH3O", "covered_by": "C6H6*, 2 in the cell, or 1.2 a nm²", "abbreviations": {"C6H6": "benzene, C6H6"}, "face": "Mo(321)", "about": "Part of a network of reactions for the thermal atomic layer deposition of Mo on itself. The slab was cut from the crystal at rev-vdW-DF2's lattice (a = 3.149 Å), and is 8.2 Å thick, with its lowest 45% of atoms held. It has narrow (110) terraces, between close-packed steps. In rev-vdW-DF2's tests of this slab with Cl, CO and an adatom, a finer k-mesh than the energies' moved an energy of adsorption by up to 0.02 eV (0.9%), a wider cell (where the site was the same) by 0.010 eV (0.5%), and more held layers by 0.007 eV (0.4%), where the percentages are of those energies' mean size.", "method": "Plane-wave PAW DFT in our DFT code. rev-vdW-DF2 made the structures and vibrations, from starts that learned potentials proposed, and r²SCAN+rVV10, optB88-vdW and RPBE are single points on those structures. optB88-vdW is close kin to rev-vdW-DF2, so their agreement shows little. RPBE has no dispersion, so it binds large fragments too weakly, to the slab and to each other. A star marks what is adsorbed. Energies are electronic, with no zero-point energy unless they say so. PET-MAD ran with D3 dispersion. The slab is Mo99, with its lowest 45 atoms held, in a cell of 1.67 nm² by 25 Å, with a dipole correction. Its k-mesh is 2×2 shifted for structures and 2×2 shifted for energies, which are extrapolated from a Gaussian smearing of 0.2 eV. Each energy had a search for lower electronic states. rev-vdW-DF2's also tested for a magnet, and the other methods have spin only where it found one. In a bond or a structure the slab's atoms are marked (s) and the layer's (l), and z is from the slab's highest atom under the layer alone. Atoms count as bonded within 1.22 times the sum of their covalent radii plus 0.1 Å, and hollows of different stacking aren't told apart. Wavenumbers are with the slab held still, so by the reduced mass the stretch of a bond to one of its atoms is too low, by up to about half where that atom is much the lighter. The layer is held still too, so the stretch of a heavy atom's bond to one of its light atoms can be several times too low. The layer's copies are spectators, and whatever the equation names is added to them. Every structure has that same count, which stay whole on the slab but are arranged anew, and its energy is taken against the layer alone, as its own search arranged it, which needn't be the lowest way. What is added can squeeze the spectators into the rest of a small cell, which can cost more than on a wide face at this coverage. Only a metal atom that is added, bare or in a complex, may bond to spectators, and not if one of its ligands is their like. Any other bond to one counts as another species, and so as another step. Whether such a layer would form, or last at a process's temperature, isn't tested here.", "the_layer_alone_in_rev-vdW-DF2": {"copies_by_their_bonds": {"C to 1 Mo (×2); C to 2 Mo (×4)": 2}}, "known_errors": ["Against 9 binding energies of H, O and small molecules on Ru, Rh and Ir, derived from measurements, the mean absolute error was 0.33 eV (29% of the mean size) in rev-vdW-DF2, 0.49 (43%) in r²SCAN+rVV10, 0.33 (29%) in optB88-vdW and 0.29 (25%) in RPBE. In rev-vdW-DF2, all of them were too strong. RPBE's error is mostly that of NH₃ and two alkanes, which it binds too weakly or not at all. In rev-vdW-DF2, 7 differences between them of over 0.2 eV (0.61 on average) were 25% off, and 100% had the right sign. So rev-vdW-DF2 missed our pass mark (0.2 eV and 25%, with differences under 50% off and 85% right in sign). Trends between faces are barely tested. No measured case had a halogen, a precursor or a large ligand, or was on Mo or a compound.", "That check is of clean faces. Among spectators only two values were checked, water's binding among O on Ru and CO's barrier to burning among O on Rh (with 0.44 of a layer, against the measured 0.5), and the mean absolute error was 0.18 eV (20% of the mean size) in rev-vdW-DF2, 0.33 (37%) in r²SCAN+rVV10, 0.18 (21%) in optB88-vdW and 0.27 (30%) in RPBE. These are too few for a pass.", "A lower arrangement may exist. A fragment that is no step's reactant has seldom had such a start.", "Of 161 random states and tops on covered faces, a search twice as long from another seed found one lower by over 0.1 eV for 29 (18%), by 1.12 eV at most, and only a higher one for 25. It found one for 1 of the 2 that had none.", "In 14 random cases with no spin in the narrower cells, VASP's r²SCAN+rVV10 gave the saddles' heights over their two ends within 0.008 eV of this program's on average (1.0% of their mean size), and 0.04 eV at worst."], "search": "The learned potential PET-MAD relaxed 65 starts, and then 32 changes to the lowest. Some were set aside, as it broke up (1 start); a spectator broke up (1 start). Another learned potential relaxed the lowest again. DFT relaxed 4 of the proposed structures.", "reaction": "CH4(g) + H2O(g) → CH3O* + 1.5 H2(g)", "its_energy_eV": {"covered": {"rev-vdW-DF2": -0.81, "r²SCAN+rVV10": -0.88, "optB88-vdW": -0.92, "RPBE": -0.1, "range": "0.82 eV, 121% of their mean size (0.11 eV without RPBE)", "signs": "agree"}, "clean": {"rev-vdW-DF2": -0.82, "r²SCAN+rVV10": -0.89, "optB88-vdW": -0.92, "RPBE": -0.17}}, "rise_from_the_clean_face_eV": {"rev-vdW-DF2": 0.01, "r²SCAN+rVV10": 0.01, "optB88-vdW": 0.0, "RPBE": 0.07, "range": "0.07 eV, of values near zero (0.01 eV without RPBE)", "signs": "too near zero to tell"}, "in_rev-vdW-DF2": {"bonded": "O to 2 Mo", "bonded_on_the_clean_face": "O to 2 Mo", "bonds_to_the_slab_Å": {"O5–Mo(s)": [2.1, 2.1]}, "own_bonds_Å": {"C1–H2": 1.1, "C1–H3": 1.1, "C1–H4": 1.1, "C1–O5": 1.43}, "bader_charge_e": -0.62, "bader_charges_e": {"C1": 0.48, "H2": 0.01, "H3": 0.01, "H4": 0.01, "O5": -1.13}, "work_function_eV": {"the_layer_alone": 3.82, "with_it": 3.69}, "wavenumbers_cm-1": "71 117 140 175 328 361 991 1122 1138 1405 1429 1436 2890 2962 2984", "to_the_nearest_spectators_Å": ["H3–H(l) 2.44", "H3–H(l) 3.72"], "structure_Å": "C1 0.00 0.00 2.49; H2 -0.68 -0.56 3.15; H3 -0.55 0.82 2.01; H4 0.82 0.41 3.10; O5 0.54 -0.88 1.50; Mo(s) -0.56 -1.83 -0.01; Mo(s) 1.89 -0.46 -0.04; H(l) -1.11 3.20 2.05; H(l) -4.23 0.27 1.91"}, "notes": ["Some of the clean face's values are from a cell of another width."], "run_times": ["a search for a fragment's layers with the learned potential PET-MAD (207 atoms): 6,317 s on 16 vCPUs (AMD EPYC).", "anneals by molecular dynamics, and relaxations with a learned potential, and not DFT (123 atoms): 147 s on one shared H100.", "relaxations with a learned potential, and not DFT, 2 runs (123 to 128 atoms): 2 s each on one shared H100.", "rev-vdW-DF2 relaxation of a slab in our DFT code, 8 runs (123 to 128 atoms): 201 to 1,039 s each on 16 vCPUs (AMD EPYC).", "rev-vdW-DF2 single point on a slab in our DFT code, with a search for lower electronic states, 4 runs (123 to 128 atoms): 87 to 1,463 s each on 16 vCPUs (AMD EPYC, Intel Xeon).", "a search for a fragment's poses with the learned potential PET-MAD (104 atoms): 138 s on 16 vCPUs (Intel Xeon).", "a search for a fragment's poses among spectators with the learned potential PET-MAD (128 atoms): 621 s on 16 vCPUs (Intel Xeon).", "r²SCAN+rVV10 single point on a slab in our DFT code, with a search for lower electronic states, 2 runs (123 to 128 atoms): 324 to 652 s each on 16 vCPUs (Intel Xeon).", "optB88-vdW single point on a slab in our DFT code, with a search for lower electronic states, 2 runs (123 to 128 atoms): 112 to 144 s each on 16 vCPUs (AMD EPYC, Intel Xeon).", "RPBE single point on a slab in our DFT code, with a search for lower electronic states, 2 runs (123 to 128 atoms): 43 to 83 s each on 16 vCPUs (AMD EPYC, Intel Xeon).", "rev-vdW-DF2 force constants of an adsorbate by finite differences in our DFT code (128 atoms): 1,363 s on 16 vCPUs (Intel Xeon)."]}